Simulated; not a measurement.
{"formula": "Cs2Cd3Te4", "space_group": "Ibam", "property": "relaxed structure and ground state", "method": {"name": "SCAN", "program": "VASP 6.6.1", "in_general": "The crystal is relaxed with density functional theory in VASP, a plane-wave PAW code, using SCAN, a meta-GGA functional, with spin. DFT starts from a learned potential's guess (PET-MAD or PET-OMat) where that lies near the starting structure, and from the starting structure too where the guess goes far. A few collinear magnetic orders are tried wherever a moment survives, and the relaxation keeps the starting symmetry unless such an order lowers it. All this is at 0 K, for perfectly ordered crystals, without zero-point energy, spin–orbit coupling, a Hubbard U or long-range dispersion forces. VASP gives the energies, forces and stresses, and our own optimiser moves the atoms and the cell, with the stress corrected for the finite cutoff.", "caveats": ["Spin–orbit coupling, which is left out, may narrow this gap. In our tests on 257 tellurides, pooled over methods from PBE and r²SCAN to hybrids and G₀W₀, it took 0.2 eV off the gap in the median, and up to 0.6."]}, "values": {"volume_Å3_per_atom": 38.82, "density_g_per_cm3": 5.29, "formation_energy_eV_per_atom": -0.823, "band_gap_eV": 2.04, "least_direct_gap_eV": 2.04, "magnetic_order": "none"}, "structure": {"cell": {"a": 6.747, "b": 13.235, "c": 15.649}, "sites": [["Cs", "8j", 0.2311, 0.3775, 0], ["Cd", "4a", 0, 0, 0.25], ["Cd", "8g", 0, 0.2719, 0.25], ["Te", "16k", 0.2254, 0.8693, 0.3571]], "relaxed_in": "SCAN", "starting_structure": "a measured one from the Crystallography Open Database", "before_relaxation": {"space_group": "Ibam", "cell": {"a": 6.667, "b": 13.01, "c": 15.39}, "sites": [["Cs", "8j", 0.2312, 0.378, 0], ["Cd", "4a", 0, 0, 0.25], ["Cd", "8g", 0, 0.2719, 0.25], ["Te", "16k", 0.2264, 0.8697, 0.3593]]}}, "measured": ["Measured at an unlisted temperature: a = 6.667 Å, b = 13.010 Å and c = 15.390 Å (Narducci and Ibers, Journal of Alloys and Compounds 306, 170, 2000; COD 1521662). The relaxed volume is 4.7% larger. In the measured cell, the relaxed fractional coordinates put every atom within 0.04 Å of its measured place."], "notes_on_the_results": {"notes": ["Relaxed Cs₂Cd₃Te₄: space group Ibam, 18 atoms in the primitive cell, 38.82 Å³ per atom, 5.29 g/cm³", "Neighbours: Cs has 8 Te at 3.96 to 4.08 Å [CsTe₈ cube]. Cd1 has 4 Te at 2.85 Å [CdTe₄ tetrahedron, angles 105 to 115°]. Cd2 has 4 Te (2 at 2.81 and 2 at 2.93 Å) and 2 Cd at 3.42 Å [CdTe₄ tetrahedron, angles 101 to 125°]. Te has 3 Cd (1 at 2.81, 1 at 2.85 and 1 at 2.93 Å) and 4 Cs at 3.96 to 4.08 Å.", "Formation energy: −0.823 eV per atom, from bcc Cs (space group Im-3m), hcp Cd (space group P6_3/mmc) and trigonal Te (space group P3_121).", "Magnetism: no moments survive from a start with parallel spins.", "Band gap (SCAN): 2.04 eV, direct, at Γ. Spin–orbit coupling, which is left out, may narrow this gap. In our tests on 257 tellurides, pooled over methods from PBE and r²SCAN to hybrids and G₀W₀, it took 0.2 eV off the gap in the median, and up to 0.6."]}, "run_times": {"this_calculation": ["VASP, SCAN single point (18 atoms, 16 k-points, spin-polarised, light settings): 11 min on 4 vCPUs (AMD EPYC).", "The learned potential PET-OMat, finite-difference Hessian to precondition DFT's relaxation, 2 runs (18 atoms): 8 to 12 s each on 4 vCPUs.", "VASP, SCAN relaxation, 2 runs (18 atoms): 11 min (45 k-points, 3 steps) and 12 min (16 k-points, 5 steps) on 16 vCPUs.", "VASP, SCAN single point with band energies (18 atoms, 24 k-points, bands at 33 k-points): 12 min on 16 vCPUs (Intel Xeon).", "Together these used 10 vCPU-hours."]}}